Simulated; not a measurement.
{"formula": "Cu3Mn4ThO12", "space_group": "Im-3", "property": "Bader charges", "method": {"name": "r²SCAN+U (U = 3 eV on Cu and 1.7 eV on Mn), with Bader's analysis of the density", "program": "our DFT code", "known_error": "In our tests on over 100 crystals, our DFT code's and VASP's mean charges of an element differed by 0.01 e in the median, and by about 0.3 e at most, in perchlorates, where our DFT code's match a calculation with all the electrons."}, "notes": ["A Bader charge is not an oxidation state: in a salt it's usually smaller, and in an alloy it also counts how the atoms share the space.", "Our own script averages the atoms' charges, and gives any maximum of the density on a bond between two like atoms of a non-metal or metalloid to those atoms.", "Electrons between the atoms, as in an electride, count as an atom's unless the density has a maximum there.", "The values leave out spin–orbit coupling.", "The remaining notes are on the crystal's structure and ground state.", "r²SCAN+U can choose the wrong magnetic order, or give one to a crystal that really has none."], "caution": "The crystal's structure or ground state is in some doubt; see the notes after the results.", "values": {"mean_charges_e": {"Cu": 1.2, "Mn": 1.92, "Th": 2.75, "O": -1.17}, "mean_basin_volumes_Å3": {"Cu": 9.8, "Mn": 7.0, "Th": 15.3, "O": 10.6}}, "structure": {"cell": {"a": 7.365}, "sites": [["Cu", "6b", 0, 0.5, 0.5], ["Mn", "8c", 0.25, 0.25, 0.25], ["Th", "2a", 0, 0, 0], ["O", "24g", 0, 0.1775, 0.2979]], "relaxed_in": "r²SCAN+U (U = 3 eV on Cu and 1.7 eV on Mn)", "starting_structure": "a measured one from the Crystallography Open Database"}, "ground_state": {"method": "r²SCAN+U", "program": "our DFT code", "energy_above_hull_meV_per_atom": 0, "magnetic_order": "ferrimagnetic"}, "notes_on_the_results": {"notes": ["The remaining notes are on the crystal's structure and ground state.", "The Mn ions lie on a symmetry axis and, by a rough count from the net moment, may have their d level partly filled, and no run started from a Jahn–Teller distortion that alternates from ion to ion. So r²SCAN+U could have missed a gap that needs such a distortion, or an order of the orbitals or charges.", "The crystal comes out as a metal with its U, which suits insulators: a U favours moments, and an order of charges or orbitals that would open a gap can be missed."]}, "run_times": {"this_property": ["Our DFT code, r²SCAN+U single point with Bader charges (20 atoms, 8×8×8 k-mesh, spin-polarised): 25 s on 16 vCPUs (AMD EPYC)."]}}